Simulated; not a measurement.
{"formula": "(O2)SnF5", "space_group": "C2", "property": "Mössbauer parameters", "of": {"nucleus": "119Sn"}, "method": {"name": "r²SCAN+rVV10", "program": "dft", "known_error": "In our tests its isomer shifts missed 27 measured ones by 0.12 mm/s on average, and its splittings were typically a quarter off, and too large for tin(II)."}, "notes": ["The parameters are for atoms at rest. Velocities are for the γ ray of 23.87 keV. The splitting has the sign of eQVzz, for the excited level's tabulated quadrupole moment Q of −132 mb (Stone, IAEA, INDC(NDS)-0833, 2021).", "The hyperfine field rests on the calculated magnetic order, leaves out its orbital and dipolar parts, and isn't given as a value. At Sb in Pd₂MnSb it was 15% too large (Phys. Rev. C 13, OSTI 7362589).", "The isomer shift is against CaSnO₃ or SnO₂, from the density at the nucleus by a straight line that is fitted to the measured shifts of 27 sites. How well it ranks similar crystals hasn't been tested.", "Spin–orbit coupling is left out, which can move the gradients at and beside Sn. In our tests it moved some heavy elements' by next to nothing, and Bi's in Bi₂Se₃ by over half.", "The gradients are those of the magnetic state, whose order, uneven filling of the orbitals or slight distortion can give a site a gradient or an asymmetry that the structure's symmetry forbids.", "The remaining notes are on the crystal's structure and ground state.", "Where the moments lie on non-metals, the gap in r²SCAN+rVV10 can be far narrower than a hybrid functional's.", "r²SCAN+rVV10 can choose the wrong magnetic order, or give one to a crystal that really has none."], "caution": "The crystal's structure or ground state is in some doubt; see the notes after the results.", "values": {"sites": {"Sn": {"isomer_shift_mm_per_s": -0.2, "quadrupole_splitting_mm_per_s": -1.67, "Vzz_1e21_V_per_m2": 18.9, "asymmetry": 0.65, "Vzz_axis": "along b (towards a neighbouring F)", "contact_hyperfine_field_T": null}}}, "structure": {"cell": {"a": 9.008, "b": 4.094, "c": 6.628, "beta": 117.82}, "sites": [["Sn", "2a", 0, 0, 0], ["O", "2b", 0, 0.5297, 0.5], ["O", "2b", 0, 0.8076, 0.5], ["F", "2a", 0, 0.4984, 0], ["F", "4c", 0.1397, -0.0063, 0.843], ["F", "4c", 0.1917, 0.9956, 0.2969]], "relaxed_in": "r²SCAN+rVV10", "starting_structure": "a calculated one from the Alexandria database"}, "ground_state": {"method": "r²SCAN+rVV10", "program": "dft", "energy_above_hull_meV_per_atom": 0, "magnetic_order": "ferromagnetic", "kind_of_order_is_decided_in_this_method": false}, "notes_on_the_results": {"notes": ["At Sn the calculation gives a contact hyperfine field of +1.8 T, counted as positive along the crystal's net spin moment.", "By Löwdin's projections, Sn's valence shell holds 0.72 s and 1.20 p electrons, of which the p orbital along the axis of Vzz holds 0.40 electrons, and the two across it 0.40 each on average. These counts move charge from anions to cations, so they compare only between sites with like neighbours, and to about 0.03 electron. In our tests an imbalance of under 0.2 electron followed the gradient poorly. In a few test crystals an s electron was worth about +3.6 mm/s of shift, and a p electron −0.4.", "The remaining notes are on the crystal's structure and ground state.", "The magnetic order is undecided, since the lowest states are too close to rank with confidence."]}, "run_times": {"this_property": ["r²SCAN+rVV10 single point with electric field gradients (8 atoms, 384 k-points, spin-polarised): 23 s on 16 vCPUs (AMD EPYC).", "r²SCAN+rVV10 single point (8 atoms, 384 k-points, spin-polarised): 21 s on 16 vCPUs (AMD EPYC).", "Together these used 12 vCPU-minutes."]}}